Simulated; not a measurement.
{"formula": "MgPdIn4", "space_group": "I4/mcm", "property": "relaxed structure and formation energy", "method": {"name": "r²SCAN", "program": "dft", "known_error": "On alloys and other crystals with few anions or none in our tests, it missed measured formation enthalpies by 0.05 eV per atom and volumes by 1.5% on average. Its competing phases and elements may have used any of our builds. Put on one zero, their energies agreed within 0.13 meV per atom in nine of ten, but about one magnetic run in fifty ended in another state."}, "notes": ["A learned potential took the relaxation's first steps, and DFT finished it. No distortion of lower symmetry was looked for, except any that an order of spins or orbitals brings, so the crystal may be unstable against one.", "The hull is built from a list of measured and predicted phases of these elements, in the same method. Most of those were relaxed by a learned potential and then loosely by DFT, which in a few left the potential's cell as it was.", "In our tests the cohesive energies of 22 transition metals missed by 0.4 eV per atom on average, and a compound carries its elements' errors in proportion.", "The states at the Fermi level are averaged over about 0.1 eV.", "The formation energy is relative to hcp Mg, fcc Pd (ferromagnetic in r²SCAN, unlike the real metal; the moments lower that metal by about 10 meV per Pd atom) and tetragonal In."], "caution": "Some of these results are doubtful; see the notes after them.", "values": {"formation_energy_eV_per_atom": -0.307, "energy_above_hull_meV_per_atom": 0, "cohesive_energy_eV_per_atom": 2.87, "band_gap_eV": 0.0, "states_at_fermi_level_per_eV_per_atom": 0.4, "unenhanced_sommerfeld_coefficient_mJ_per_K2_per_mol_of_atoms": 0.95, "density_g_per_cm3": 7.34, "volume_Å3_per_atom": 22.24, "magnetic_order": "none", "dimensions_of_bonding": 3, "is_polar": false, "nearest_neighbours_Å": {"Mg–Pd": 2.76, "Pd–In": 2.9}, "neighbours": {"Mg": "2 Pd at 2.76 Å (180° apart) and 8 In at 3.05 Å", "Pd": "2 Mg at 2.76 Å and 8 In at 2.90 Å", "In": "2 Pd at 2.90 Å, 5 In at 3.04 to 3.24 Å and 2 Mg at 3.05 Å"}, "lowest_mixture_of_other_formulas": [{"formula": "Pd3In7", "space_group": "Im-3m", "share_of_atoms": 0.485, "formation_energy_eV_per_atom": -0.458, "structure_is_from": "the Materials Project"}, {"formula": "Mg2In5", "space_group": "P4/mbm", "share_of_atoms": 0.399, "formation_energy_eV_per_atom": -0.096, "structure_is_by_analogy": true}, {"formula": "Mg5Pd2In4", "space_group": "Pbam", "share_of_atoms": 0.116, "formation_energy_eV_per_atom": -0.38, "structure_is_from": "Alexandria"}], "energy_above_that_mixture_meV_per_atom": -2}, "structure": {"cell": {"a": 6.951, "c": 11.049}, "sites": [["Mg", "4c", 0, 0, 0], ["Pd", "4a", 0, 0, 0.25], ["In", "16l", 0.1549, 0.6549, 0.1402]], "relaxed_in": "r²SCAN", "before_relaxation": {"source": "a calculated one from the Alexandria database", "space_group": "I4/mcm", "cell": {"a": 7.033, "c": 11.1}, "sites": [["Mg", "4c", 0, 0, 0], ["Pd", "4a", 0, 0, 0.25], ["In", "16l", 0.1549, 0.6549, 0.1395]]}}, "notes_on_the_results": {"notes": ["Learned potentials relaxed some other structures of this formula and put them higher, and DFT didn't calculate them, so one may still be lower. The nearest is in space group Cmcm, and is estimated to lie about 40 meV per atom higher.", "The relaxed crystal is itself among the listed phases, one from Alexandria.", "No moments survive from a start with parallel spins."]}, "run_times": {"relaxation_and_ground_state": ["The learned potential PET-MAD, first guess at the structure, which DFT may not use (12 atoms): 13 s on 4 vCPUs (AMD EPYC).", "r²SCAN single point, 4 runs (12 atoms): from 8 s (5×5×5 k-mesh, light settings) to 19 s (7×7×7 k-mesh) on 4 vCPUs (AMD EPYC), summing to 57 s.", "r²SCAN relaxation, 2 runs (12 atoms): 7 s (144 k-points, 5 steps) and 11 s (7×7×7 k-mesh, 4 steps) on 16 vCPUs (AMD EPYC).", "r²SCAN single point with band energies (12 atoms, 200 k-points, bands at 90 k-points): 17 s on 16 vCPUs (AMD EPYC).", "Together these used 14 vCPU-minutes."]}}